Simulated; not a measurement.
{"formula": "CrN", "space_group": "P-6m2", "property": "magnetic ground state among collinear orders", "method": {"name": "r²SCAN", "program": "dft", "known_error": "On metals of V to Ni other than oxides and halides in our tests, it told rightly whether a magnet has a net moment or is an antiferromagnet in 82 of 96, made strong magnets' net moments 14% too large on average, and gave moments to 13 of 22 that have no magnetic order. Its competing phases and elements may have used one too. Put on one zero, their energies agreed within 0.13 meV per atom in nine of ten, but about one magnetic run in fifty ended in another state."}, "notes": ["The moments are spins alone, and a site's is that within a sphere whose radius is about 0.4 of its atom's shortest bond.", "r²SCAN can give a metal moments that are too large, or that the real one lacks, and can choose the wrong order."], "caution": "Some of these results are doubtful; see the notes after them.", "values": {"magnetic_order": "antiferromagnetic", "kind_of_order_is_decided_in_this_method": true, "net_moment_μB_per_formula_unit": 0.0, "site_moments_μB": {"Cr": [1.79, -1.79]}, "list_of_orders": [{"order": "the ground state's order (spins opposed in all of the Cr–Cr pairs at 2.60 Å, 2/3 at 2.75 Å, 1/3 at 3.78 Å and 1/3 at 4.76 Å)", "energy_meV_per_magnetic_atom": -115}, {"order": "spins opposed in all of the Cr–Cr pairs at 2.60 Å, 2/3 at 2.75 Å, 1/3 at 3.78 Å and 2/3 at 4.76 Å", "energy_meV_per_magnetic_atom": -97}, {"order": "spins opposed in none of the Cr–Cr pairs at 2.60 Å, 2/3 at 2.75 Å, 2/3 at 3.78 Å and 2/3 at 4.76 Å", "energy_meV_per_magnetic_atom": -1.3}, {"order": "parallel spins (0.8 μB on Cr)", "energy_meV_per_magnetic_atom": 0}]}, "structure": {"cell": {"a": 2.745, "c": 2.6}, "sites": [["Cr", "1a", 0, 0, 0], ["N", "1d", "1/3", "2/3", 0.5]], "relaxed_in": "r²SCAN", "starting_structure": "a calculated one from the Alexandria database"}, "ground_state": {"method": "r²SCAN", "program": "dft", "energy_above_hull_meV_per_atom": 333}, "notes_on_the_results": {"notes": ["By their coarse meshes of k-points, the list's energies can be several meV off.", "The crystal lies 333 meV per atom above another structure of this formula, a measured one (COD 9016422) in space group Fm-3m.", "Spins are opposed in all of the Cr–Cr pairs at 2.60 Å and in 2/3 at 2.75 Å.", "This is the lowest state found from 20 collinear starts. The list's distances and energies, per Cr, are from rougher runs with fewer k-points, on one structure close to the final one. With the two compared states relaxed and with the full k-points, this state lies 78 meV per Cr below parallel spins.", "In its magnetic order, a distortion strains the crystal by up to 0.8% and shifts atoms by up to 0.05 Å, which is averaged out in the structure that is given."]}}